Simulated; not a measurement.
{"formula": "ZnPt3O6", "space_group": "Cmmm", "property": "point defect", "of": {"defect": "Zn vacancy"}, "method": {"name": "r²SCAN supercell at one k-point, searched from several starting structures in PBEsol, corrected for its size, and set against HSE06's band edges", "program": "VASP 6.6.1, with our DFT code for the band edges and the permittivity, and pydefect 0.10.1 for the correction", "known_error": "This sort of defect wasn't checked systematically, but donors' levels deeper than 0.1 eV were 0.4 eV from measured ones on average, and anion vacancies' 0.6 eV; formation energies were 0.5 eV off for Schottky and Frenkel pairs, nearly all in halides, and a like calculation of neutral oxygen vacancies was 0.8 eV off."}, "notes": ["Charges from +2 to −2 were calculated, in a supercell of 80 atoms whose images lie 9.5 Å apart. There, at one mean-value k-point, away from Γ, VASP relaxed 15 defect structures with PBEsol, and then, with r²SCAN, the best at each charge that the defect held. A relaxation stops, often at its first step in the second functional, once it is predicted to gain under 4 meV more in the first or 8 meV in the second, and that gain is counted. One that runs out of steps may have up to 50 meV left. The size correction (after Kumagai and Oba) uses a static permittivity of 13.4 to 19.5 by axis.", "This method can miss carriers that trap themselves on low-spin Co in its oxides, so it may miss one on Pt here, and a shallow level may in truth be deep.", "Two or more of the vacancy's holes can bond the anions around it in many ways, and the search began from few of those. In our tests on cations' vacancies a wider one lowered some states by over 1 eV, and changed the stable charges of 25 of 38, mostly by adding a positive one low in the gap. So at the charges that hold that many holes the energy may be too high, and a stable charge or a level may be missing or wrong.", "The remaining notes are on the crystal's structure and ground state.", "The gap of an oxide of Zn, Cd, In or tetravalent Sn in r²SCAN is often half the real one."], "caution": "Some of these results are doubtful; see the notes after them.", "values": {"host_band_gap_eV": 1.23, "stable_charges": [0, -1, -2], "further_charges_may_be_stable": true, "transition_levels": [{"charges": "0/-1", "above_valence_band_eV": 0.05, "below_conduction_band_eV": 1.18, "kind": "shallow acceptor"}, {"charges": "-1/-2", "above_valence_band_eV": 0.19, "below_conduction_band_eV": 1.04, "kind": "shallow acceptor"}], "formation_energy_with_fermi_level_at_valence_band_top_eV": {"0": 2.14, "-1": 2.19, "-2": 2.38}, "formation_energy_with_fermi_level_in_mid_gap_eV": 1.15, "growth_for_these_energies": {"chemical_potentials_from_elements_at_0_K_eV": {"Zn": -2.22}, "in_equilibrium_with": ["elemental Pt", "solid ZnO from the Materials Project"]}}, "structure": {"cell": {"a": 7.112, "b": 9.937, "c": 3.173}, "sites": [["Zn", "2a", 0, 0, 0], ["Pt", "2b", 0.5, 0, 0], ["Pt", "4f", 0.25, 0.25, 0.5], ["O", "4j", 0, 0.1493, 0.5], ["O", "8p", 0.211, 0.3722, 0]], "relaxed_in": "r²SCAN", "starting_structure": "a calculated one from the Materials Project"}, "ground_state": {"method": "r²SCAN", "program": "our DFT code", "energy_above_hull_meV_per_atom": 0, "magnetic_order": "none"}, "notes_on_the_results": {"notes": ["Aligned by the mean electrostatic potential, HSE06's valence-band top lies 0.41 eV below r²SCAN's, and its conduction-band bottom 0.31 eV above r²SCAN's, whose gap is 0.50 eV with the supercell's settings. These values leave out spin–orbit coupling, which narrows the ground state's gap by 0.07 eV. Unless it is said below, a deep level stays put while those edges move, so its depth changes by that edge's shift.", "The level (0/−1) is shallow: no deeper state of its hole was found by a search that began in PBEsol, and a hydrogen-like model with a calculated band mass of 0.8 free-electron masses binds it by roughly 0.046 eV. The level (−1/−2) is shallow: no deeper state of its hole was found by a search that began in PBEsol, and a hydrogen-like model with a calculated band mass of 0.8 free-electron masses binds it by roughly 0.19 eV.", "At a charge of −2, its 8 nearest O (at first 2.17 to 2.42 Å away) move about 0.05 Å outwards.", "By these energies the crystal can't form from O₂ at 1000 K and 1 bar (−1.10 eV for O), so the growth that needs the least of that gas is taken, whether or not it is the best.", "With the Fermi level less than 0.04 eV below the conduction-band bottom its energy is below zero, so it would form until it had pushed the Fermi level back."]}, "run_times": {"this_property": ["Our DFT code, r²SCAN single point (10 atoms, 105 k-points): 8 s on 4 vCPUs (AMD EPYC).", "Our DFT code, HSE06 single point with band energies (10 atoms, 150 k-points, bands at 4 k-points): 80 s on 16 vCPUs (AMD EPYC).", "Our DFT code, r²SCAN single point with band energies (10 atoms, 150 k-points, bands at 4 k-points): 10 s on 4 vCPUs (AMD EPYC).", "Our DFT code, r²SCAN DFPT Γ-point phonons, permittivity and Born charges with their ground state (10 atoms, 336 k-points, 1,344-point k-mesh for the density and further k-points of its own for the field's response): 2.2 min on 16 vCPUs (AMD EPYC).", "pydefect, finite-size charge corrections, 17 runs: 2 to 3 s each on 4 vCPUs (AMD EPYC), summing to 38 s.", "Its runs, timed or not, include those on the perfect crystal, and any on an element, but not those behind its hull of competing phases."]}}